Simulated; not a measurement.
{"title": "HF splitting its H–F bond, from starts over InF₂ and O, on fluorinated bixbyite In₂O₃(111), with 3.4 bridging F per nm²", "sort": "a cation's further halogenation", "process": "chemical etching, by neutral molecules or atoms in a vacuum, with no ions, light or solvent", "equation": "*InF₂ + HF(g) → *InF₂–F + H (on 1 O)", "notation": "A star marks an atom that is bound to the rest of the solid, a dot a dangling bond, and (g) one molecule or atom in the gas. A cation is written with every halogen that touches it, shared ones included, and without its other anions, so that isn't its valence.", "surface": "fluorinated bixbyite In₂O₃(111), with 3.4 bridging F per nm².", "molecules": ["HF, hydrogen fluoride"], "series": [{"series": "A molecule parts over two of the surface's atoms (the proton's relay: none; the surface: fluorinated bixbyite In₂O₃(111), with 3.4 bridging F per nm²; the site: 1; the cation's halogens: F₂; the atoms to which its halves are drawn: In and O)", "what_changes": "the etchant", "here": "HF"}, {"series": "A molecule parts over two of the surface's atoms (the etchant: HF; the surface: fluorinated bixbyite In₂O₃(111), with 3.4 bridging F per nm²; the site: 1; the cation's halogens: F₂; the atoms to which its halves are drawn: In and O)", "what_changes": "the proton's relay", "here": "none"}, {"series": "A molecule parts over two of the surface's atoms (the etchant: HF; the proton's relay: none; the cation's halogens: F₂; the atoms to which its halves are drawn: a cation and O)", "what_changes": "the surface and its site", "here": "fluorinated bixbyite In₂O₃(111), with 3.4 bridging F per nm²; site 1, In and O"}], "method": {"slab": "The slab was cut from the bulk crystal, with 3 trilayers, of which the lowest is held. Some of the top layer's O were each exchanged for two F, at places that were sought with the learned potential PET-MAD and ranked in r²SCAN+rVV10. Its back has the same ending, which is held too. For this record DFT relaxed all but the 43 held atoms of the slab's 126 (In₄₈O₆₆F₁₂), in a periodic cell of 14.32 by 14.32 Å at 120° (1.78 nm²) that is 25 Å high. The cell's sides and the held atoms' places were set beforehand, with our DFT code, another plane-wave PAW code.", "dft": "Plane-wave PAW DFT in VASP 6.6.1, with a cutoff of 500 eV, the Γ point alone, Gaussian smearing of 0.01 eV and a dipole correction. Each gas is one molecule in a box, at the same cutoff. The PAW datasets are VASP's F_GW_new, H_GW, In_d and O_GW_new, whose projectors are applied in real space on slabs. Structures were converged on r²SCAN+rVV10's own forces, to 0.03 eV/Å unless a doubt says otherwise, by our optimiser, in which a learned potential only chooses the next point. Each energy is then a single point from a fresh start, with its total moment held at a whole number. Where a closed shell on a slab had orbitals that polarise easily, or a narrow gap, a start with opposed moments was tried too, and a triplet if that won, if the gap was narrow or, in r²SCAN+rVV10, if one atom had filled and empty levels close together. A molecule with a small gap was tried at other total moments. Other methods began from r²SCAN+rVV10's moments, and on a slab kept an open shell's total. The lowest state is given, and that search can miss a lower one. The values in HSE06-D3(BJ), rev-vdW-DF2 and RPBE are such single points on r²SCAN+rVV10's structures, and not those methods' own minima or saddles. RPBE has no dispersion term, so can put a state that dispersion binds, as it does a large adsorbed molecule, far too high. Short launches in RPBE start each run, seed its spins, and print the charges of r²SCAN+rVV10's orbitals, which they then hold still. Their energies and forces, of which VASP can warn, aren't used. HSE06's exact exchange is on VASP's coarser grid (PRECFOCK = Fast), which by an estimate puts about 1% of such cases off by 0.02 to 0.05 eV, or over 10% of a small value.", "search": "Paths were searched with the potential PET-MAD (PET-MAD-S 1.6, learned from r²SCAN without spin), with D3(BJ) added. From 4 choices of reacting atoms it relaxed 108 poses with the bonds half made, tried to climb from 17 of them to saddles, and drove the bonds from 10 other starts, and found 12 paths, repeats included. One of the lowest paths was then tried in DFT. A lower path, or another reaction altogether, may exist. Any barrier between the gas and the path's start wasn't searched for in DFT. Beside those counts, a second search from 32 new starts, with another learned potential, offered DFT two further paths.", "zero_point_terms": "They are harmonic, from the vibrations of 11 atoms at and around the reacting bonds, with all the others held. DFT's are from central differences of 0.03 Å, which soften the turning of an X–H, so that a free H₂'s or HF's reads up to about 200i cm⁻¹. "}, "known_errors": ["This sort of step hasn't been checked against measurements. Where 17 saddles from the same search were set against experiments, mostly for small molecules on silicon and metals, r²SCAN+rVV10's energy from the gas was off by 0.38 eV on average (70% of their mean size), and too low in 16. These checks, and any counts of repeated searches, are from calculations in our DFT code, another code. The quickest 26 of 28 steps that were searched afresh in both codes had the same sort of outcome, though in one a search found only a part of the path. Their r²SCAN+rVV10 barriers and other energies differed by a mean 0.018 eV (under 2%), and by at most 0.05 eV but for two reaction energies (0.13 and 0.28 eV), whose searches probably found different products. The other 2 weren't compared.", "In a random 44 steps with a whole barrier, a harder search from another seed moved that by a mean 0.04 eV (3%), and lowered no highest saddle by over 0.05 eV, but in two it found only a barrier 0.3 or 0.5 eV (5 or 48%) higher. Of eight with a partial or stray path, it lowered one by 1.05 eV (75% of those barriers' mean). Of 11 with no barrier, it gave a saddle in one. ", "Energies are electronic ones, extrapolated to no smearing, with no zero-point, thermal or entropy terms and no spin–orbit coupling. They hold for this slab and coverage, and the slab's size wasn't varied for this case."], "reacting_bonds": {"mechanism_searched": "The molecule's F goes to In. Its H is drawn towards O, but may end elsewhere.", "site_and_mechanism": "over two bonded atoms", "bonds_to_form": ["In109–F127"], "bonds_to_break": ["F127–H128"], "pairs_that_the_search_drew_together": ["O119–H128"], "bonds_free_to_break_or_stay": ["In109–O119"]}, "outcome": "No barrier was found along this path. DFT followed it downhill to the reacted state. It starts 0.21 eV below the reactants apart, with the gas's nearest atom 2.4 Å from one of the surface's. The gas can also stay whole, as the adsorbed complex, and the barrier from that is unknown.", "values": [{"quantity": "barrier from the path's start to its end", "definition": "No saddle was found, in r²SCAN+rVV10. The other methods didn't test that.", "eV": {"r²SCAN+rVV10": 0.0}}, {"quantity": "adsorption energy", "definition": "The energy of the adsorbed complex less that of the reactants apart. It's negative where the gas binds, before it reacts. Only places near the reacting sites were searched.", "eV": {"r²SCAN+rVV10": -1.12, "HSE06-D3(BJ)": -1.07, "rev-vdW-DF2": -0.94, "RPBE": -0.55}, "agreement": "The slab's 3 methods with dispersion agree on the sign, and span 0.18 eV, or 16% of r²SCAN+rVV10's value. RPBE, without dispersion, has the same sign as r²SCAN+rVV10.", "zero_point_term_to_add_eV": {"r²SCAN+rVV10": 0.05}}, {"quantity": "reaction energy", "definition": "The energy of the path's end less that of the reactants apart. It's negative where the step releases energy. The product is the minimum in which this path ends, and may not be the lowest.", "eV": {"r²SCAN+rVV10": -1.12, "HSE06-D3(BJ)": -1.02, "rev-vdW-DF2": -0.86, "RPBE": -0.44}, "agreement": "The slab's 3 methods with dispersion agree on the sign, and span 0.26 eV, or 23% of r²SCAN+rVV10's value. RPBE, without dispersion, has the same sign as r²SCAN+rVV10.", "zero_point_term_to_add_eV": {"r²SCAN+rVV10": 0.11}}], "notes": ["A separate search over sites and conformers found no product of this equation alone that lies more than 0.05 eV below this path's."], "states": {"about": "All of these are r²SCAN+rVV10's, unless a key names another method. An atom's number is its place in the cell, and a bonded neighbour is any atom within about 1.3 times the sum of the covalent radii, which at a saddle can be a mere contact. Energies count from the surface before the step, with any arriving gas far away. Stiff vibrations are the harmonic ones above 1300 cm⁻¹, of the atoms around the reacting bonds alone. A slab's gap and edges are those of the whole thin slab at its k-points, surface states and underside included, so they aren't the material's own. Where a molecule has no bound empty level, its LUMO is a state of its box. The dipole is the whole cell's, and is positive where its positive end is on top. Bader's charges are from VASP's smooth valence density, in basins that critic2 found, and in tests lay up to 0.23 e from those of our DFT code (about 6% of Si's, and 10% of H's). ", "in_order": [{"state": "the surface before the step", "is": "a minimum", "lengths_Å": {"In109–O119": 2.15}, "bonded_neighbours_Å": {"In109": "O87 2.09, O90 2.14, O119 2.15, O84 2.28, F125 2.21, F121 2.29", "O119": "In99 2.11, In107 2.13, In109 2.15"}, "bader_charges_e": {"In109": 1.99, "O119": -1.22}, "gap_eV": {"r²SCAN+rVV10": 1.73, "HSE06-D3(BJ)": 2.7}, "band_edges_from_the_vacuum_eV": {"r²SCAN+rVV10": {"highest_filled": -7.26, "lowest_empty": -5.52}, "HSE06-D3(BJ)": {"highest_filled": -7.98, "lowest_empty": -5.27}}, "dipole_e_Å": -0.01}, {"state": "the arriving gas", "is": "a molecule of HF", "lengths_Å": {"F127–H128": 0.92}, "stiff_vibrations_per_cm": [4055], "bonded_neighbours_Å": {"F127": "H128 0.92", "H128": "F127 0.92"}, "bader_charges_e": {"F127": -0.77, "H128": 0.77}, "homo_lumo_gap_eV": {"r²SCAN+rVV10": 9.72, "HSE06-D3(BJ)": 10.73}}, {"state": "the adsorbed complex", "is": "a minimum off the path, the lowest that was found with the gas whole, which may lie at another site", "energy_eV": -1.12, "lengths_Å": {"F127–H128": 1.09, "F127–In96": 2.2, "H128–F125": 1.2}, "stiff_vibrations_per_cm": [1679], "bonded_neighbours_Å": {"In96": "O112 2.11, O95 2.13, O93 2.21, O73 2.26, O90 2.27, F127 2.20", "F125": "H128 1.20, In109 2.15", "F127": "H128 1.09, In96 2.20", "H128": "F127 1.09, F125 1.20"}, "bader_charges_e": {"In96": 1.96, "F125": -0.77, "F127": -0.78, "H128": 0.75, "sum over the atoms from the gas": -0.03}, "gap_eV": {"r²SCAN+rVV10": 1.73, "HSE06-D3(BJ)": 2.7}, "dipole_e_Å": -0.13, "other_bonds_since_the_reactants": "In96–F127 and F125–H128 formed, and In105–F125 parted"}, {"state": "the path's start", "is": "no minimum, but the point from which DFT's free relaxation began, as the potential's search placed it", "energy_eV": -0.21, "lengths_Å": {"In109–F127": 3.98, "F127–H128": 0.93, "O119–H128": 2.35, "In109–O119": 2.17}}, {"state": "the path's end", "is": "a minimum", "energy_eV": -1.12, "lengths_Å": {"In109–F127": 2.02, "F127–H128": 1.55, "O119–H128": 1.0, "In109–O119": 2.84}, "stiff_vibrations_per_cm": [3117], "bonded_neighbours_Å": {"In109": "F127 2.02, F125 2.26, F121 2.37, O90 2.09, O87 2.10, O84 2.32", "O119": "H128 1.00, In107 2.11, In99 2.13", "F127": "In109 2.02", "H128": "O119 1.00"}, "bader_charges_e": {"In109": 2.01, "O119": -1.32, "F127": -0.73, "H128": 0.69, "sum over the atoms from the gas": -0.04}, "gap_eV": {"r²SCAN+rVV10": 1.75, "HSE06-D3(BJ)": 2.72}, "dipole_e_Å": -0.21}]}, "structures": {"about": "Positions in Å of the reacting groups and the atoms that hold them, with the vacuum along +z. The minima and saddles are r²SCAN+rVV10's. The slab is periodic in its plane, so two bonded atoms may be printed a cell apart.", "the path's start": "O84 1.68 0.99 12.34; O87 3.33 4.06 12.51; O90 0.25 3.93 12.54; In99 3.49 -0.03 13.15; In107 5.23 3.17 13.50; In109 1.88 2.94 13.51; O119 3.64 1.86 14.17; F121 0.05 1.89 14.37; F125 2.15 4.79 14.67; F127 3.18 2.66 17.26; H128 3.45 2.23 16.48", "the path's end": "O84 1.73 1.05 12.45; O87 3.35 3.98 12.65; O90 0.22 3.97 12.51; In99 3.52 -0.13 13.11; In107 5.36 3.24 13.49; In109 1.74 3.05 13.61; O119 4.14 1.64 14.12; F121 -0.23 1.92 14.29; F125 1.97 5.08 14.59; F127 2.18 2.32 15.44; H128 3.54 1.83 14.89"}, "run_times": ["search for the step's paths with the learned potential PET-MAD and D3(BJ) (128 atoms): 4,267 s on 16 vCPUs (AMD EPYC).", "starts for a second search with the learned potential PET-MAD and D3(BJ) (128 atoms): 305 s on 8 vCPUs (AMD EPYC).", "searches for saddles and their ends with a learned potential, and not DFT (128 atoms): 54 s on one shared H100.", "single points on a second search's paths with the learned potential PET-MAD and D3(BJ) (128 atoms): 85 s on 4 vCPUs (AMD EPYC).", "r²SCAN+rVV10 relaxation in VASP, with the learned potential PET-MAD choosing the steps, 4 runs (126 to 128 atoms): 1,007 to 2,917 s each on 32 vCPUs (AMD EPYC, Intel Xeon).", "r²SCAN+rVV10 single point in VASP, after a rough start in RPBE, 6 runs (126 to 128 atoms): 421 to 916 s each on 32 vCPUs (AMD EPYC, Intel Xeon).", "r²SCAN+rVV10 relaxation of a molecule in VASP, with the learned potential PET-MAD choosing the steps (2 atoms): 112 s on 8 vCPUs (AMD EPYC).", "r²SCAN+rVV10 single point of a molecule in VASP, after a rough start in RPBE (2 atoms): 94 s on 8 vCPUs (AMD EPYC).", "r²SCAN+rVV10 search for saddles and their ends in VASP, with the learned potential PET-MAD choosing the steps (128 atoms): 4,496 s on 32 vCPUs (AMD EPYC).", "search for the lowest product with the learned potential PET-MAD and D3(BJ) (128 atoms): 599 s on 16 vCPUs (AMD EPYC).", "rev-vdW-DF2 single point of a molecule in VASP, after a rough start in RPBE (2 atoms): 34 s on 8 vCPUs (AMD EPYC).", "RPBE single point of a molecule in VASP, after a rough start in RPBE (2 atoms): 20 s on 8 vCPUs (AMD EPYC).", "HSE06-D3(BJ) single point of a molecule in VASP, after a rough start in RPBE (2 atoms): 30 s on 8 vCPUs (AMD EPYC).", "rev-vdW-DF2 single point in VASP, after a rough start in RPBE, 3 runs (126 to 128 atoms): 513 to 769 s each on 16 vCPUs (AMD EPYC).", "RPBE single point in VASP, after a rough start in RPBE, 3 runs (126 to 128 atoms): 445 to 537 s each on 16 vCPUs (AMD EPYC, Intel Xeon).", "HSE06-D3(BJ) single point in VASP, after a rough start in RPBE, 3 runs (126 to 128 atoms): 1,474 to 3,172 s each on 32 vCPUs (AMD EPYC, Intel Xeon).", "r²SCAN+rVV10 force constants by finite differences in VASP, 3 runs (126 to 128 atoms): 13,500 to 14,366 s each on 32 vCPUs (AMD EPYC, Intel Xeon).", "r²SCAN+rVV10 force constants by finite differences in VASP (2 atoms): 263 s on 8 vCPUs (AMD EPYC)."]}